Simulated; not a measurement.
{"formula": "Sr2Ca5Sn3N2", "space_group": "Cmmm", "property": "optical response and colour of a metal", "method": {"name": "r²SCAN", "program": "dft", "known_error": "In our tests on 21 metals, its reflectance near 633 nm missed the measured one by 4 percentage points in the median, but by 19 to 28 in copper, TiN and AuAl₂, and in an earlier test by 38 in VN."}, "notes": ["The spectrum is that of independent particles, without local fields or spin–orbit coupling. The free electrons' damping isn't calculated, but taken as 0.1 eV. The transitions between bands are smeared by 0.1 eV, and their lifetimes, which would smooth peaks and dips, are left out.", "A reflectance is a flat surface's at normal incidence, and the colour is that of its mirror reflection in daylight. They and ε are means over polarisations. The film is free-standing and has that mean ε, and the sunlight is AM1.5G. The sphere is far smaller than the wavelength, and a value for a range is a mean over photon energy."], "caution": "Some of these results are doubtful; see the notes after them.", "structure": {"cell": {"a": 4.863, "b": 25.144, "c": 5.018}, "sites": [["Sr", "4i", 0, 0.1955, 0], ["Ca", "2a", 0, 0, 0], ["Ca", "4i", 0, 0.4072, 0], ["Ca", "4j", 0, 0.0897, 0.5], ["Sn", "2c", 0.5, 0, 0.5], ["Sn", "4j", 0, 0.2909, 0.5], ["N", "4i", 0, 0.0981, 0]], "relaxed_in": "r²SCAN", "starting_structure": "a calculated one from the Open Quantum Materials Database"}, "values": {"unscreened_plasma_energy_of_free_electrons_eV": null, "polarisation_of_plasmon_and_onset": "none, as they are those of the mean ε", "lowest_plasmon_eV": null, "interband_onset_eV": null, "reflectance_percent": {"450 nm": 42, "550 nm": 38, "633 nm": 41, "650 nm": 41}, "permittivity_at_633_nm": {"ε1": 11, "ε2": 13}, "interband_ε2": {"0.5 eV": 9.8, "0.75 eV": 3.5, "1 eV": 4.5, "1.25 eV": 8.4, "1.5 eV": 11, "2 eV": 14, "3 eV": 9.9, "5 eV": 5.7}, "colour_CIELAB": {"L*": 69, "a*": 2, "b*": -2, "C*": 3}, "sunlight_absorbed_by_an_opaque_piece_percent": 62, "daylight_through_a_10_nm_film_percent": 35, "width_of_hyperbolic_range_eV": 0.0, "absorption_of_a_small_sphere_in_water_um2_per_um3": {"400 to 700 nm": 13, "700 to 1350 nm": 3.3}, "mean_interband_ε2_from_800_to_2500_nm": 6.6}, "ground_state": {"method": "r²SCAN", "program": "dft", "energy_above_hull_meV_per_atom": 6, "magnetic_order": "none"}, "notes_on_the_results": {"notes": ["In this method it is a semimetal, whose few free carriers depend on how the Fermi level is smeared. Their plasma energy comes out about 1.3 eV (1.7 along a, 0.7 along b and 1.3 along c), which is too rough to count as a value, and the plasmon gets none either.", "Up to 8 eV, the mean ε₂ of the transitions between bands has local peaks of 14 at 0.4 eV, 14 at 2.0 eV, 14 at 2.8 eV and 13 at 3.6 eV. It is already over 1 at 0.3 eV, the lowest energy that is looked at, so no onset is given.", "At 633 nm, by axis, ε is 15 + 20i along a, 6.5 + 12i along b and 9.9 + 7.8i along c. Depending on the polarisation, it reflects 49% along a, 40% along b and 34% along c, a contrast of 15 points.", "The absorption of a small sphere of it in water has no strong, clear peak between 0.5 and 5 eV, but rises to 88 μm² per μm³ by 5 eV. The sphere's plasmon needs ε₁ near −3.5 and a small ε₂.", "From 3.56 eV to 4.30 eV, ε₁ is negative for one polarisation and positive for another, and that is the widest of several such stretches. But to count as hyperbolic it has to be larger in size than ε₂ in both, and no such range is 0.05 eV wide. Within that stretch it comes nearest at 3.69 eV, where ε is 0.25 + 9.7i along a, −2.9 + 12i along b and 3.5 + 15i along c."]}, "run_times": {"this_property": ["r²SCAN single point with independent-particle optics (12 atoms, 243 k-points, 182 bands, k·p interpolation between the k-points): 2.3 min on 4 vCPUs (AMD EPYC)."]}}